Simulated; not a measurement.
{"formula": "ZnGa3ON3", "space_group": "P1", "property": "point defect", "of": {"defect": "Mn on Zn's site", "site": ["Zn", "1a", 0.4902, 0.496, 0.4992]}, "method": {"name": "HSE06 supercell at one k-point, with the atoms held where r²SCAN left them after a search in PBEsol, and corrected for its size", "program": "VASP 6.6.1, with our DFT code for the band gap and the permittivities, and pydefect 0.10.1 for the correction", "known_error": "Twelve levels of V to Ni in five semiconductors, none an oxide or halide, lay 0.2 eV too near the valence band on average and up to 0.75."}, "notes": ["VASP then ran HSE06 on five of the defect's structures and on the perfect cell, with the atoms held. Those are the states that were stable in r²SCAN or might become so, with any other spin that lay lowest in PBEsol but that neither of the two could hold, and the hybrid hasn't tested any other charge. The valence-band top is the perfect cell's highest level, moved by r²SCAN's step from its k-point to the true top, and the gap of 2.6 eV is HSE06's by our DFT code.", "Only the nearest neighbours are listed, so longer bonds may be left out.", "The remaining notes are on the crystal's structure and ground state.", "The gap of an oxide of Zn, Cd, In or tetravalent Sn in r²SCAN is often half the real one."], "caution": "Some of these results are doubtful; see the notes after them.", "values": {"host_band_gap_eV": 2.61, "stable_charges": [2, 1, 0], "transition_levels": [{"charges": "+2/+1", "above_valence_band_eV": 0.18, "below_conduction_band_eV": 2.43}, {"charges": "+1/0", "above_valence_band_eV": 0.99, "below_conduction_band_eV": 1.62}]}, "structure": {"cell": {"a": 6.395, "b": 6.395, "c": 10.393, "alpha": 90.03, "beta": 90.05, "gamma": 119.99}, "sites": [["Zn", "1a", 0, 0, 0], ["Zn", "1a", 0.1609, 0.8238, 0.2469], ["Zn", "1a", 0.4902, 0.496, 0.4992], ["Zn", "1a", 0.6615, 0.8387, 0.7503], ["Ga", "1a", 0.1494, 0.3239, 0.7559], ["Ga", "1a", 0.1569, 0.3376, 0.2557], ["Ga", "1a", 0.1579, 0.8303, 0.7543], ["Ga", "1a", 0.4832, 0.9973, 0.0055], ["Ga", "1a", 0.4829, 0.487, 0.0044], ["Ga", "1a", 0.5011, 0.0031, 0.5057], ["Ga", "1a", 0.6481, 0.828, 0.2561], ["Ga", "1a", 0.6577, 0.3231, 0.7541], ["Ga", "1a", 0.6584, 0.3285, 0.2543], ["Ga", "1a", 0.983, 0.4841, 0.5039], ["Ga", "1a", 0.985, 0.0023, 0.5061], ["Ga", "1a", 0.9913, 0.4963, 0.0042], ["O", "1a", 0.1554, 0.8286, 0.4501], ["O", "1a", 0.4846, 0.4846, 0.7016], ["O", "1a", 0.6442, 0.8216, 0.9498], ["O", "1a", 0.9831, 1.0011, 0.1995], ["N", "1a", 0.1498, 0.326, 0.4403], ["N", "1a", 0.1599, 0.338, 0.9402], ["N", "1a", 0.16, 0.8228, 0.9407], ["N", "1a", 0.4841, 0.9993, 0.69], ["N", "1a", 0.4898, 0.4957, 0.1915], ["N", "1a", 0.4992, 0.0016, 0.1899], ["N", "1a", 0.6564, 0.3294, 0.9406], ["N", "1a", 0.6594, 0.3262, 0.4404], ["N", "1a", 0.6602, 0.8367, 0.441], ["N", "1a", 0.9837, 0.4865, 0.19], ["N", "1a", 0.9896, 0.4962, 0.6905], ["N", "1a", 0.9998, 0.9996, 0.6908]], "relaxed_in": "r²SCAN", "starting_structure": "a calculated one from the Open Quantum Materials Database"}, "ground_state": {"method": "r²SCAN", "program": "our DFT code", "energy_above_hull_meV_per_atom": 32, "magnetic_order": "none"}, "notes_on_the_results": {"notes": ["Charges from +3 to −1 were calculated, in a supercell of 96 atoms whose images lie 11.1 Å apart. There, at one mean-value k-point, away from Γ, VASP relaxed 30 defect structures with PBEsol, and then, with r²SCAN, the best at each charge that the defect held. A relaxation stops, often at its first step in the second functional, once it is predicted to gain under 4 meV more in the first or 8 meV in the second, and that gain is counted. One that runs out of steps may have up to 50 meV left. The size correction (after Kumagai and Oba) uses a static permittivity of 9.6 to 10.9 by axis. Of three sites it is on the one that is lowest at a charge of +3, by 0.94 and 0.98 eV in PBEsol. Its other charges were started only there, and on another site its levels may differ. Of the four sites that Zn has, only three were calculated.", "As the Fermi level rises through the gap, the defect's charge goes from +2 to +1, then 0. (+2/+1) lies 0.18 eV above the valence-band top and 2.43 eV below the conduction-band bottom. (+1/0) lies 0.99 eV above the valence-band top and 1.62 eV below the conduction-band bottom. No negative state was found to be stable in the gap.", "Counting from the valence-band top, the study from r²SCAN's energies, in the same gap, has (+2/+1) at 0.67 eV; (+1/0) at 1.38 eV.", "At a charge of +2, with three unpaired electrons and 85% of the atoms' spin on one Mn, it has 3 N at 1.86 Å and 1 O at 1.99 Å, where Zn had 3 N at 1.98 Å and 1 O at 2.10 Å. At a charge of +1, with four unpaired electrons and 92% of the atoms' spin on one Mn, it has 3 N at 1.91 to 1.97 Å and 1 O at 2.08 Å, where Zn had 3 N at 1.98 Å and 1 O at 2.10 Å. At a charge of 0, with five unpaired electrons and 96% of the atoms' spin on one Mn, it has 3 N at 2.04 Å and 1 O at 2.10 Å, where Zn had 3 N at 1.98 Å and 1 O at 2.10 Å.", "In HSE06 some of the charge is in a band at a charge of −1, so that state is left out.", "Where Mn has a partly filled d or f shell, its levels are less sure, since its structures and spins come from semilocal functionals, and a hybrid too can misplace such a shell. That near the valence-band top, and at so high a charge, (+2/+1) may not lie in the gap at all, given the error of the correction for the cell's size.", "HSE06 often makes so wide a gap too narrow, by a few tenths of an eV or, in the widest, by over 2 eV, so levels may lie further from one edge or both than is given, and one just inside the true gap may be missed."]}, "run_times": {"this_property": ["Our DFT code, r²SCAN single point (32 atoms, 32 k-points): 27 s on 4 vCPUs (Intel Xeon 6975P-C).", "Our DFT code, HSE06 single point (32 atoms, 32 k-points): 8.1 min on 16 vCPUs (AMD EPYC).", "Our DFT code, r²SCAN single point with band energies (32 atoms, 60 k-points, bands at 4 k-points): 56 s on 16 vCPUs (Intel Xeon).", "Our DFT code, r²SCAN DFPT Γ-point phonons, permittivity and Born charges with their ground state (32 atoms, 60 k-points, 120-point k-mesh for the density and further k-points of its own for the field's response): 13 min on 16 vCPUs (AMD EPYC).", "pydefect, finite-size charge corrections, 35 runs: 2 to 3 s each on 4 vCPUs, summing to 85 s.", "Its runs, timed or not, include those on the perfect crystal, and the semilocal search for the defect's structures."]}}